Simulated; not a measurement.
{"formula": "HfSnGe2O7", "space_group": "C2", "property": "band gap", "method": {"name": "HSE06, without phonons or spin–orbit coupling, but for the values that name the coupling", "program": "dft"}, "notes": ["HSE06's band edges were sought on its k-mesh, at points where the ground state's bands lie at or near their edges, and where its own levels pointed to a narrower gap. So a place that symmetry doesn't fix is usually taken from those bands, and is only rough.", "The change that spin–orbit coupling makes to the gap is from HSE06 made self-consistent with it.", "Coordinates of k are in the reciprocal axes of the conventional cell."], "structure": {"cell": {"a": 7.192, "b": 8.66, "c": 4.863, "beta": 100.42}, "sites": [["Hf", "2a", 0, 0, 0], ["Sn", "2a", 0, 0.4011, 0], ["Ge", "4c", 0.2193, 0.6819, 0.4315], ["O", "2b", 0, 0.6144, 0.5], ["O", "4c", 0.1253, 0.1972, 0.2472], ["O", "4c", 0.1869, 0.8484, 0.2246], ["O", "4c", 0.1981, 0.0314, 0.7528]], "relaxed_in": "r²SCAN", "starting_structure": "a calculated one from the Open Quantum Materials Database"}, "values": {"band_gap_eV": 4.06, "gap_type": "indirect", "valence_top_at": "near k = (0.44, 0.01, 0.28)", "conduction_bottom_at": "zone-boundary point k = (0, 0, 0.5)", "least_direct_gap_eV": 4.11, "least_direct_gap_at": "zone-boundary point k = (0, 0, 0.5)", "band_gap_with_spin_orbit_eV": 4.04, "least_direct_gap_with_spin_orbit_eV": 4.09}, "ground_state": {"method": "r²SCAN", "program": "dft", "energy_above_hull_meV_per_atom": 90, "band_gap_eV": 3.3, "band_gap_with_spin_orbit_eV": 3.28, "magnetic_order": "none"}, "notes_on_the_results": {"on_the_method": {"known_error": "In our tests on crystals other than halides to which it gave 4 to 6 eV, HSE06 missed 14 measured band gaps by 0.4 eV on average, nearly always too narrow, and 28 edges of absorption by as much, either way."}}, "run_times": {"this_property": ["HSE06 single point with band energies, 2 runs (11 atoms): 18 s (24 k-points, bands at 2 k-points) and 24 s (36 k-points, bands at 8 k-points) on 16 vCPUs (AMD EPYC).", "HSE06+SOC single point with band energies (11 atoms, 24 k-points, bands at 2 k-points): 2.2 min on 16 vCPUs (AMD EPYC).", "Together these used 46 vCPU-minutes."]}}